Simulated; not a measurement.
{"formula": "Ba2Mg3In4", "space_group": "Cmce", "property": "electric field gradients and quadrupole couplings", "method": {"name": "r²SCAN", "program": "dft", "known_error": "In our tests on 74 crystals, 83 quadrupole couplings of various elements lay typically 10% from the measured ones, and within 25% four times in five, though small ones can be far off."}, "notes": ["The gradients are for atoms at rest. Vzz is the tensor's principal value of largest size. A coupling is the size of eQVzz/h, for the isotope's tabulated quadrupole moment Q (Stone, IAEA, INDC(NDS)-0833, 2021). A site's number counts its element's sites in the structure's order.", "Spin–orbit coupling is left out, which can move the gradients at and beside In. In our tests it moved some heavy elements' by next to nothing, and Bi's in Bi₂Se₃ by over half."], "caution": "Some of these results are doubtful; see the notes after them.", "structure": {"cell": {"a": 6.648, "b": 18.245, "c": 8.824}, "sites": [["Ba", "8f", 0, 0.1018, 0.3948], ["Mg", "4a", 0, 0, 0], ["Mg", "8e", 0.25, 0.2682, 0.25], ["In", "8e", 0.25, 0.4312, 0.25], ["In", "8f", 0, 0.1722, 0.0013]], "relaxed_in": "r²SCAN", "starting_structure": "a calculated one from the Alexandria database"}, "values": {"sites": {"Ba": {"Vzz_1e21_V_per_m2": -2.23, "asymmetry": 0.31, "isotope": "137Ba", "quadrupole_coupling_size_MHz": 12.7, "highest_NQR_line_MHz": 6.46}, "Mg1": {"Vzz_1e21_V_per_m2": 0.35, "asymmetry": 0.38, "isotope": "25Mg", "quadrupole_coupling_size_MHz": 1.69, "highest_NQR_line_MHz": 0.492}, "Mg2": {"Vzz_1e21_V_per_m2": 1.34, "asymmetry": 0.66, "isotope": "25Mg", "quadrupole_coupling_size_MHz": 6.45, "highest_NQR_line_MHz": 1.81}, "In1": {"Vzz_1e21_V_per_m2": 7.03, "asymmetry": 0.12, "Vzz_axis": "towards a neighbouring In", "isotope": "115In", "quadrupole_coupling_size_MHz": 131, "highest_NQR_line_MHz": 21.9}, "In2": {"Vzz_1e21_V_per_m2": -8.22, "asymmetry": 0.52, "Vzz_axis": "at 35° to its shortest bond (to Mg)", "isotope": "115In", "quadrupole_coupling_size_MHz": 153, "highest_NQR_line_MHz": 25.0}}}, "ground_state": {"method": "r²SCAN", "program": "dft", "energy_above_hull_meV_per_atom": 99, "magnetic_order": "none"}, "notes_on_the_results": {"notes": ["By Löwdin's projections, In1's p orbital along the axis of Vzz holds 0.69 electrons, and the two across it 0.87 each on average; In2's p orbital along the axis of Vzz holds 1.05 electrons, and the two across it 0.84 each on average. These counts move charge from anions to cations, so they compare only between sites with like neighbours, and to about 0.03 electron. In our tests such counts followed large changes of a gradient, but not always those of about 10%.", "At Ba, Mg1 and Mg2, a coarser mesh of k-points may change the gradient by up to a quarter, or by 0.04 × 10²¹ V/m² where it is small."]}, "run_times": {"this_property": ["r²SCAN single point with electric field gradients, 2 runs (18 atoms): 18 s (160 k-points) and 39 s (360 k-points) on 16 vCPUs (Intel Xeon).", "r²SCAN single point (18 atoms, 160 k-points): 26 s on 16 vCPUs (Intel Xeon).", "Together these used 22 vCPU-minutes."]}}